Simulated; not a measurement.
{"material": "amorphous Ge₃₂Sn₁₄S₅₄", "nominal_atomic_percent": {"Ge": 32.0, "S": 54.0, "Sn": 14.0}, "how_its_cells_were_made": "A learned potential (a NEP) cooled 6 melts of about 100 atoms (starting temperature 1200 K) at 0.7 K/ps, under 0.3 GPa, and another, PET-MAD, annealed them. VASP, in r²SCAN+rVV10 without spin, then relaxed each glass's atoms and volume at 0 K. The melts were cooled under a load, which was chosen to bring six trial glasses near their measured densities. So fast a quench leaves more disorder than a real glass has, and the composition may really crystallise or unmix.", "cell": "Number 6 of 6. One cell's values scatter about the glass's.", "atoms_in_the_cell": {"Ge": 32, "S": 54, "Sn": 14}, "structure": {"method": "A learned potential's quench, last relaxed in r²SCAN+rVV10 by our DFT code.", "cubic_cell_side_angstrom": 13.414, "positions_angstrom": {"Ge": [[6.83, 10.33, 12.47], [3.05, 7.83, 1.39], [8.65, 9.26, 7.56], [4.58, 5.73, 3.75], [2.01, 6.5, 5.97], [8.01, 2.04, 0.72], [7.84, 12.35, 11.27], [7.45, 0.27, 2.56], [5.96, 12.1, 5.35], [5.94, 2.92, 10.97], [3.02, 12.23, 7.3], [11.32, 8.82, 5.33], [9.91, 9.19, 9.8], [1.95, 2.18, 9.29], [4.61, 9.93, 0.03], [8.98, 7.04, 10.65], [4.29, 12.92, 1.59], [2.3, 8.08, 8.96], [10.08, 1.96, 5.93], [7.96, 6.85, 12.91], [10.43, 3.73, 3.2], [0.63, 2.82, 2.07], [12.21, 5.09, 5.78], [2.76, 11.81, 3.28], [7.12, 4.66, 1.67], [12.31, 6.87, 11.62], [8.64, 2.55, 8.86], [5.66, 7.45, 10.45], [1.56, 4.36, 12.54], [9.11, 10.88, 4.35], [5.62, 0.92, 7.9], [1.02, 9.91, 3.88]], "S": [[10.26, 10.86, 6.3], [0.71, 5.69, 4.36], [6.98, 10.31, 4.6], [1.74, 6.51, 10.35], [1.96, 2.16, 0.15], [3.65, 1.09, 6.87], [6.14, 5.61, 13.2], [6.92, 2.62, 7.35], [0.82, 11.84, 6.78], [6.05, 0.65, 4.33], [4.41, 4.35, 10.39], [7.89, 8.88, 0.48], [12.03, 2.93, 4.73], [6.65, 6.34, 3.28], [10.6, 5.5, 10.84], [9.8, 8.98, 3.48], [4.45, 7.87, 8.37], [1.79, 10.1, 9.77], [1.01, 8.73, 1.71], [12.13, 8.65, 9.98], [1.01, 8.11, 7.1], [9.44, 12.83, 3.32], [3.88, 11.22, 5.34], [4.48, 3.76, 4.68], [1.84, 0.46, 3.88], [1.69, 13.41, 10.29], [13.03, 4.82, 0.77], [12.66, 11.27, 3.17], [9.82, 11.0, 11.18], [9.11, 0.08, 13.0], [3.42, 8.19, 12.62], [4.5, 9.28, 2.22], [11.27, 8.22, 13.3], [6.5, 9.62, 10.34], [9.23, 5.72, 1.05], [6.37, 12.0, 1.55], [5.46, 0.86, 10.1], [10.49, 5.81, 4.29], [10.02, 3.83, 7.59], [8.63, 2.96, 4.29], [6.56, 12.35, 7.49], [9.55, 0.61, 9.17], [3.86, 7.38, 5.08], [0.28, 3.33, 10.87], [3.37, 11.81, 13.16], [2.34, 4.78, 7.39], [3.25, 5.67, 1.9], [8.09, 3.51, 10.81], [12.33, 1.34, 1.57], [0.15, 1.96, 7.73], [10.11, 7.49, 6.99], [5.89, 1.83, 13.0], [12.59, 11.82, 12.6], [7.46, 6.58, 9.0]], "Sn": [[13.03, 13.09, 8.77], [1.96, 3.08, 5.17], [3.75, 11.8, 10.09], [11.07, 0.8, 11.45], [4.16, 2.35, 1.55], [5.01, 5.18, 7.91], [0.49, 12.69, 1.23], [10.38, 10.7, 0.37], [10.75, 3.53, 0.32], [0.37, 9.53, 12.05], [12.23, 7.16, 2.04], [8.48, 5.57, 6.07], [12.95, 13.27, 4.89], [13.36, 5.13, 8.99]]}}, "density": {"method": "The volume that VASP's r²SCAN+rVV10 gave after the learned potential's quench.", "known_error": "It was about 4% under the measured density in 32 chalcogenide glasses and films.", "g_per_cm3": 3.93}, "thermal_conductivity": {"method": "Calculated by the harmonic theory of Allen and Feldman, in r²SCAN+rVV10 without spin, by our plane-wave PAW DFT code. That relaxed the cell's atoms again at its volume, to 0.003 eV/Å, and found its force constants by perturbation theory, at 300 eV and Γ. They were interpolated to 4×4×4 wavevectors, with the long-ranged forces of the Born charges. A mode's diffusivity sums its couplings to the others by the heat flux, and we gave that sum's delta function a Gaussian's standard deviation of 0.54 meV, which is four spacings of the lower half of the modes. The modes have Bose–Einstein statistics, and the structure is frozen at every temperature. Anharmonicity, the long free paths of sound waves, any electrons' heat and a film's interfaces are left out.", "known_error": "It usually reads low, and it failed its check on changes. For about 35 chalcogenide glasses and films at room temperature, it gave a median of about 0.75 of the measured value, and 0.6 to 1.15 for eight in ten. Most bulk selenides read about 0.7, as did Ge₂Sb₂Te₅, the best-measured film, while one laboratory's films and two Te-rich glasses mostly read high. It followed the changes among bulk Ge–Ga–Se glasses, but among like tellurides it did worse than assuming none. Other temperatures are unchecked, and many such glasses soften or crystallise below 600 K.", "at_300_k_w_per_m_k": 0.231, "along_x_y_and_z_at_300_k_w_per_m_k": [0.212, 0.229, 0.251], "by_temperature_w_per_m_k": {"100 K": 0.189, "150 K": 0.211, "200 K": 0.221, "250 K": 0.227, "300 K": 0.231, "400 K": 0.234, "500 K": 0.236, "600 K": 0.237}}, "dielectric_response": {"method": "Perturbation theory in r²SCAN+rVV10 by our DFT code, on one shifted k-point, with the ions' part from the harmonic modes at Γ. One soft mode can dominate that part in a cell.", "known_error": "These weren't checked against measurements, and defect levels in a quenched cell's gap can inflate them. In 99 chalcogenide cells the electronic constant was a median 6% above that of a method in VASP, and the static one 9%.", "electronic_dielectric_constant": 9.11, "static_dielectric_constant": 24.3, "mean_born_charges_e": {"Ge": 2.39, "S": -2.25, "Sn": 3.2}}, "run_times": ["r²SCAN+rVV10 relaxation, perturbation theory with a field and Allen–Feldman sums in our DFT code (100 atoms): 573 s on 16 vCPUs (AMD EPYC)."]}